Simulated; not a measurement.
{"formula": "Rb3SnF7", "space_group": "Cm", "property": "Bader charges", "method": {"name": "r²SCAN, with Bader's analysis of the density", "program": "our DFT code", "known_error": "In our tests on over 100 crystals, our DFT code's and VASP's mean charges of an element differed by 0.01 e in the median, and by about 0.3 e at most, in perchlorates, where our DFT code's match a calculation with all the electrons."}, "notes": ["A Bader charge is not an oxidation state: in a salt it's usually smaller, and in an alloy it also counts how the atoms share the space.", "Our own script averages the atoms' charges, and gives any maximum of the density on a bond between two like atoms of a non-metal or metalloid to those atoms.", "The values leave out spin–orbit coupling.", "The remaining notes are on the crystal's structure and ground state.", "The gap of a halide in r²SCAN is typically 25 to 35% too narrow, by our tests."], "structure": {"cell": {"a": 9.054, "b": 8.607, "c": 6.851, "beta": 128.29}, "sites": [["Rb", "2a", 0, 0, 0], ["Rb", "4b", 0.0081, 0.2621, 0.563], ["Sn", "2a", 0.5461, 0, 0.1133], ["F", "2a", 0.3787, 0, 0.2102], ["F", "2a", 0.7087, 0, 1.0104], ["F", "2a", 0.7967, 0, 0.4855], ["F", "4b", 0.1121, 0.2752, 0.2459], ["F", "4b", 0.3673, 0.1443, 0.8173]], "relaxed_in": "r²SCAN", "starting_structure": "a calculated one from the Alexandria database"}, "values": {"mean_charges_e": {"Rb": 0.92, "Sn": 2.83, "F": -0.8}, "mean_basin_volumes_Å3": {"Rb": 26.5, "Sn": 9.1, "F": 16.3}}, "ground_state": {"method": "r²SCAN", "program": "our DFT code", "energy_above_hull_meV_per_atom": 48, "magnetic_order": "none"}, "notes_on_the_results": {"notes": ["The basins leave out 3% of the cell, where the density is under 0.001 electrons per bohr³.", "The remaining notes are on the crystal's structure and ground state.", "Another structure of this formula, one built by analogy in space group P4/mbm, lies 32 meV per atom below the crystal."]}, "run_times": {"this_property": ["Our DFT code, r²SCAN single point with Bader charges (11 atoms, 180 k-points): 14 s on 4 vCPUs (AMD EPYC)."]}}